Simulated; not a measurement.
{"formula": "CsKSiTeS2", "space_group": "C2/m", "property": "Bader charges", "method": {"name": "r²SCAN+rVV10, with Bader's analysis of the density", "program": "our DFT code", "known_error": "In our tests on over 100 crystals, our DFT code's and VASP's mean charges of an element differed by 0.01 e in the median, and by about 0.3 e at most, in perchlorates, where our DFT code's match a calculation with all the electrons."}, "notes": ["A Bader charge is not an oxidation state: in a salt it's usually smaller, and in an alloy it also counts how the atoms share the space.", "Our own script averages the atoms' charges, and gives any maximum of the density on a bond between two like atoms of a non-metal or metalloid to those atoms.", "The values leave out spin–orbit coupling.", "The remaining notes are on the crystal's structure and ground state.", "The gap in r²SCAN+rVV10 is typically 20 to 30% too narrow, by our tests."], "values": {"mean_charges_e": {"Cs": 0.8, "K": 0.82, "Si": 2.19, "Te": -0.95, "S": -1.43}, "mean_basin_volumes_Å3": {"Cs": 38.8, "K": 23.5, "Si": 8.8, "Te": 53.1, "S": 37.3}}, "structure": {"cell": {"a": 13.834, "b": 7.063, "c": 10.283, "beta": 127.68}, "sites": [["Cs", "4i", 0.2287, 0, 0.8489], ["K", "4i", 0.4265, 0, 0.625], ["Si", "4i", 0.1169, 0, 0.1741], ["Te", "4i", 0.1104, 0, 0.4078], ["S", "4g", 0, 0.2283, 0], ["S", "4i", 0.2903, 0, 0.2352]], "relaxed_in": "r²SCAN+rVV10", "starting_structure": "a calculated one from the Open Quantum Materials Database"}, "ground_state": {"method": "r²SCAN+rVV10", "program": "our DFT code", "energy_above_hull_meV_per_atom": 12, "magnetic_order": "none"}, "run_times": {"this_property": ["Our DFT code, r²SCAN+rVV10 single point with Bader charges (12 atoms, 108 k-points): 23 s on 16 vCPUs (Intel Xeon)."]}}